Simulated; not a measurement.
{"material": "I-4 Ti₃Ge(101) on Pm-3m Pd₃Sn(111)", "family": "joints between two conductors", "design": {"substrate": "Pd3Sn", "film": "Ti3Ge", "fit": 1}, "method": "One abrupt interface between two stoichiometric slabs in vacuum, at 0 K, with the film strained to the substrate. Indices are on the axes of each space group's standard setting. Each crystal was relaxed beforehand in r²SCAN+rVV10 in VASP. The learned potential PET-MAD ranked its faces and endings, and with D3 chose the arrangement, and but for magnetic metals and some other magnets set the film's thinning and inner displacements and each slab's far face, which DFT holds as they are. r²SCAN+rVV10 in our DFT code (PAW, 480 eV, dipole correction) relaxed up to 6 Å on each side of the interface, and the same atoms of each slab alone, for up to three pairs of endings. The values are those of the pair with the highest work of separation less the cost of its two cuts, which is the potential's less what the bare slabs gain in DFT.", "check_against_measurements": {"summary": "The works were compared with published values for 30 pairs. The 6 pairs of solid elements, whose values rest on estimated surface energies, were 0.27 J/m² off (root mean square), but the 24 of a metal on a carbide, nitride or boride, mostly measured as liquid drops and then raised by 28% (the median by which the solid metals' calculated surface energies exceed their liquids' measured surface tensions), were 1.3 J/m² too high on average, and their differences hardly beat predicting none (1.15 against 1.26 J/m²). The work functions of 41 faces, nearly all of elements, were 0.31 eV off, and 0.11 eV too low on average. Works between other compounds, and the distance, are unchecked. About a fifth of the library was added after this comparison: most of its magnets, ordered alloys and semimetals, every crystal of over 24 atoms, and those with Pr, Nd or a noble gas.", "properties": {"work of separation": {"bar": "missed, with an error in a change of 1.18 J/m², against a bar of 0.45 and 1.44 for predicting no change", "least_change_taken_as_resolved": "1.45 J/m²"}, "contact potential": {"bar": "missed, with an error in a change of 0.41 eV, against a bar of 0.30 and 0.82 for predicting no change", "least_change_taken_as_resolved": "0.45 eV"}}}, "warnings": ["Nothing tests how far the two crystals would react in time, or whether this interface could be grown. Other faces, endings or oxygen contents can give very different values."], "caution": "Some of these results are doubtful; see the notes after them.", "substrate": {"formula": "Pd3Sn", "space_group": "Pm-3m", "lattice_lengths_A": [3.993, 3.993, 3.993], "face": "(111)", "cells_in_the_ending": 1, "outer_planes_before_relaxing": "Pd₃Sn, Pd₃Sn at 2.3 Å", "on_the_relaxed_bare_face": "each element's outermost atom lies at a depth of 0.0 Å for Sn and 0.0 Å for Pd", "bare_work_function_eV": 4.74}, "film": {"formula": "Ti3Ge", "space_group": "I-4", "lattice_lengths_A": [10.184, 10.184, 5.129], "face": "(101)", "cells_in_the_ending": 1, "outer_planes_before_relaxing": "Ge, Ti₂ at 0.7 Å, Ti₃ at 1.2 Å, TiGe at 1.8 Å", "on_the_relaxed_bare_face": "each element's outermost atom lies at a depth of 0.0 Å for Ge and 0.7 Å for Ti", "note": "The lattice lengths are the unstrained crystal's, and the bare levels the strained film's.", "bare_work_function_eV": 4.07}, "fit": "2 cells of Ti₃Ge(101) on 4 of Pd₃Sn(111), with [010] along [1-21], in 110.5 Å² and 176 atoms; the film is strained by −1.0% and −4.0% in the plane and +1.8% along its normal", "values": {"work_of_separation_J_per_m2": 3.37, "shortest_distance_across_A": 2.44, "contact_potential_eV": -0.66}, "standard_errors": {}, "definitions": {"work_of_separation_J_per_m2": "The energy to part the interface into two relaxed slabs, with the film still strained.", "shortest_distance_across_A": "The shortest distance between an atom of the substrate and one of the film.", "contact_potential_eV": "The film's work function less the substrate's, on the bare faces that join."}, "search": ["the learned potential PET-MAD, with D3's dispersion, relaxed 48 placings of 3 pairs of endings, and has a work of separation of 3.68 J/m² for this one", "Pd₃Sn ends, before relaxing and in one cell of its face, in Pd₃Sn, Pd₃Sn at 2.3 Å", "Ti₃Ge ends, before relaxing and in one cell of its face, in Ge, Ti₂ at 0.7 Å, Ti₃ at 1.2 Å, TiGe at 1.8 Å"], "other_endings": ["in the same DFT with Ti₃Ge ending in Ti, TiGe at 0.6 Å, Ti₂Ge at 1.1 Å, Ti at 1.6 Å (the cut goes through a plane of Ti₂, and leaves it partly filled, with Ti), which ranks 0.23 J/m² behind: contact potential −1.00 eV and work of separation 3.24 J/m², with a bare work function of 3.73 eV for Ti₃Ge and Ge–Pd nearest across (its joined cell's furthest atom, of Pd, moved 2.03 Å; less sure, for a rearranged joined cell and the start of a reaction or of mixing)", "in the same DFT with Ti₃Ge ending in Ti₂, TiGe at 0.8 Å, Ti₂Ge at 1.3 Å, Ti at 1.8 Å, which ranks 0.29 J/m² behind: contact potential −1.01 eV and work of separation 3.12 J/m², with a bare work function of 3.72 eV for Ti₃Ge and Ti–Pd nearest across (its joined cell's furthest atom, of Ti, moved 1.08 Å; less sure, for a rearranged bare slab)"], "bonding": "shortest distance across 2.44 Å (Ge–Pd, the film's atom first); contacts within 1.17 times their covalent radii and 0.7 Å of both atoms' shortest: Ge–Pd 6.3 per nm² at 2.44–2.56 Å, Ti–Pd 36.2 per nm² at 2.47–3.26 Å, Ti–Sn 9.1 per nm² at 2.86–3.27 Å, Ge–Sn 0.9 per nm² at 2.94 Å", "structure": {"cell_A": [[0.0, 9.781, 0.0], [-11.294, 0.0, 0.0], [0.0, 0.0, 38.4]], "symbols": "Pd Pd Pd Sn Pd Pd Pd Sn Pd Pd Pd Sn Pd Pd Pd Sn Pd Pd Pd Sn Pd Pd Pd Sn Pd Pd Pd Sn Pd Pd Pd Sn Pd Pd Pd Sn Pd Pd Pd Sn Pd Pd Pd Sn Pd Pd Pd Sn Pd Pd Pd Sn Pd Pd Pd Sn Pd Pd Pd Sn Pd Pd Pd Sn Pd Pd Pd Sn Pd Pd Pd Sn Pd Pd Pd Sn Pd Pd Pd Sn Ti Ti Ti Ge Ge Ti Ti Ti Ge Ti Ti Ti Ti Ti Ti Ge Ti Ti Ti Ge Ge Ti Ti Ti Ge Ti Ti Ti Ti Ti Ti Ge Ti Ti Ti Ge Ge Ti Ti Ti Ge Ti Ti Ti Ti Ti Ti Ge Ti Ti Ti Ge Ge Ti Ti Ti Ge Ti Ti Ti Ti Ti Ti Ge Ti Ti Ti Ge Ge Ti Ti Ti Ge Ti Ti Ti Ti Ti Ti Ge Ti Ti Ti Ge Ge Ti Ti Ti Ge Ti Ti Ti Ti Ti Ti Ge", "substrate_atoms": 80, "positions_from_the_learned_potential_A": [[-1.4, 0.81, 7.39], [-2.82, 3.26, 7.38], [-4.23, 0.81, 7.38], [-5.65, 3.26, 7.29], [-4.25, 2.45, 9.63], [-2.82, 9.78, 9.63], [-1.41, 2.45, 9.63], [-11.29, 9.78, 9.61], [-7.06, 4.08, 11.92], [-5.65, 1.63, 11.92], [-4.24, 4.08, 11.92], [-2.82, 1.63, 11.92], [-1.41, 0.86, 14.16], [-2.89, 3.3, 14.29], [-4.21, 0.78, 14.15], [-5.69, 3.28, 14.12], [-4.79, 2.3, 16.39], [-2.82, 0.06, 16.45], [-1.38, 2.51, 16.48], [-5.42, 9.36, 16.48], [-4.23, 5.7, 7.39], [-5.65, 8.16, 7.38], [-7.06, 5.71, 7.38], [-8.47, 8.15, 7.29], [-7.07, 7.34, 9.63], [-5.65, 4.89, 9.63], [-4.23, 7.34, 9.63], [-2.82, 4.89, 9.61], [-9.88, 8.97, 11.92], [-8.47, 6.52, 11.92], [-7.06, 8.97, 11.92], [-5.65, 6.52, 11.92], [-4.15, 5.77, 14.34], [-5.63, 8.12, 14.19], [-7.04, 5.72, 14.15], [-8.47, 8.19, 14.25], [-7.1, 7.31, 16.48], [-5.65, 4.9, 16.44], [-4.37, 6.97, 17.68], [-8.37, 4.76, 16.3], [-7.05, 0.81, 7.39], [-8.47, 3.26, 7.38], [-9.88, 0.81, 7.38], [-0.0, 3.26, 7.29], [-9.89, 2.45, 9.63], [-8.47, 9.78, 9.63], [-7.06, 2.45, 9.63], [-5.64, 9.78, 9.61], [-1.41, 4.08, 11.92], [-0.0, 1.63, 11.92], [-9.88, 4.08, 11.92], [-8.47, 1.63, 11.92], [-7.0, 0.81, 14.42], [-8.49, 3.19, 14.2], [-9.82, 0.79, 14.28], [-0.0, 3.24, 14.19], [-10.07, 2.05, 17.73], [-7.92, 0.38, 17.19], [-7.18, 3.07, 17.97], [-0.05, 0.06, 16.33], [-9.87, 5.7, 7.39], [-11.29, 8.16, 7.38], [-1.41, 5.71, 7.38], [-2.83, 8.15, 7.29], [-1.42, 7.34, 9.63], [-0.0, 4.89, 9.63], [-9.88, 7.34, 9.63], [-8.47, 4.89, 9.61], [-4.24, 8.97, 11.92], [-2.82, 6.52, 11.92], [-1.41, 8.97, 11.92], [0.0, 6.52, 11.92], [-9.87, 5.7, 14.21], [-0.06, 8.15, 14.14], [-1.37, 5.69, 14.36], [-2.8, 8.13, 14.26], [-1.53, 7.97, 17.92], [-10.99, 4.62, 16.66], [-10.25, 7.38, 16.42], [-2.46, 5.24, 16.75], [-2.23, 2.33, 31.11], [-5.3, 2.28, 31.03], [-9.32, 4.81, 30.88], [-6.68, 4.58, 31.07], [-6.9, 0.07, 30.82], [-9.81, 0.33, 30.51], [-7.91, 2.45, 29.83], [-10.98, 3.06, 29.62], [-3.71, 1.72, 29.07], [-6.88, 6.0, 28.8], [-5.45, 3.61, 28.59], [-8.08, 8.8, 28.61], [-5.91, 0.7, 28.32], [-9.08, 4.19, 28.01], [-9.72, 1.3, 27.91], [-7.42, 2.47, 27.21], [-0.42, 2.91, 26.83], [-3.11, 1.87, 26.53], [-6.7, 4.91, 26.3], [-4.19, 4.19, 26.31], [-4.86, 0.09, 25.95], [-7.58, 0.28, 25.79], [-5.75, 2.42, 25.23], [-8.71, 3.19, 25.08], [-7.03, 6.72, 24.56], [-10.23, 1.07, 24.29], [-8.84, 8.43, 23.88], [-5.84, 8.89, 23.78], [-3.58, 0.74, 23.65], [-6.79, 4.26, 23.41], [-7.57, 1.33, 23.18], [-5.22, 2.42, 22.62], [-9.37, 2.99, 22.32], [-0.96, 1.93, 22.03], [-10.19, 0.1, 21.61], [-7.7, 9.09, 21.6], [-8.2, 5.01, 21.26], [-5.36, 0.13, 21.14], [-3.6, 2.37, 20.62], [-6.48, 3.19, 20.56], [-10.56, 2.3, 20.16], [-8.18, 1.21, 19.81], [-6.83, 8.54, 19.07], [-9.28, 4.26, 19.08], [-6.65, 5.64, 18.97], [-4.48, 4.08, 18.6], [-5.59, 1.31, 18.72], [-3.1, 1.91, 18.17], [-7.88, 7.22, 31.11], [-10.95, 7.17, 31.03], [-3.68, 9.7, 30.88], [-1.03, 9.47, 31.07], [-1.26, 4.96, 30.82], [-4.16, 5.22, 30.51], [-2.26, 7.34, 29.83], [-5.33, 7.95, 29.62], [-9.35, 6.61, 29.07], [-1.23, 1.1, 28.8], [-11.09, 8.5, 28.59], [-2.44, 3.91, 28.61], [-0.26, 5.59, 28.32], [-3.43, 9.08, 28.01], [-4.07, 6.19, 27.91], [-1.77, 7.36, 27.21], [-6.06, 7.8, 26.83], [-8.75, 6.76, 26.53], [-1.05, 0.02, 26.3], [-9.84, 9.08, 26.31], [-10.51, 4.98, 25.95], [-1.93, 5.17, 25.79], [-0.1, 7.31, 25.23], [-3.07, 8.08, 25.08], [-1.39, 1.83, 24.56], [-4.58, 5.96, 24.29], [-3.19, 3.54, 23.88], [-0.19, 4.0, 23.78], [-9.23, 5.64, 23.65], [-1.14, 9.15, 23.41], [-1.93, 6.21, 23.19], [-10.88, 7.31, 22.62], [-3.73, 7.86, 22.32], [-6.59, 6.83, 22.02], [-4.54, 4.99, 21.6], [-2.05, 4.2, 21.58], [-2.56, 0.11, 21.26], [-11.02, 5.05, 21.11], [-9.25, 7.26, 20.67], [-0.83, 8.07, 20.54], [-4.89, 7.17, 20.13], [-2.55, 6.01, 19.71], [-1.18, 3.65, 18.97], [-3.61, 9.14, 19.05], [-1.03, 0.77, 19.05], [-10.03, 9.09, 18.71], [-11.25, 6.21, 18.61], [-8.74, 6.85, 18.26]], "relaxed_positions_A": [[-1.4, 0.81, 7.39], [-2.82, 3.26, 7.38], [-4.23, 0.81, 7.38], [-5.65, 3.26, 7.29], [-4.25, 2.45, 9.63], [-2.82, 9.78, 9.63], [-1.41, 2.45, 9.63], [-11.29, 9.78, 9.61], [-7.06, 4.08, 11.92], [-5.65, 1.63, 11.92], [-4.24, 4.08, 11.92], [-2.82, 1.63, 11.92], [-1.42, 0.85, 14.17], [-2.9, 3.27, 14.27], [-4.21, 0.76, 14.16], [-5.69, 3.26, 14.11], [-4.82, 2.26, 16.39], [-2.84, 0.04, 16.46], [-1.42, 2.55, 16.49], [-5.45, 9.34, 16.49], [-4.23, 5.7, 7.39], [-5.65, 8.16, 7.38], [-7.06, 5.71, 7.38], [-8.47, 8.15, 7.29], [-7.07, 7.34, 9.63], [-5.65, 4.89, 9.63], [-4.23, 7.34, 9.63], [-2.82, 4.89, 9.61], [-9.88, 8.97, 11.92], [-8.47, 6.52, 11.92], [-7.06, 8.97, 11.92], [-5.65, 6.52, 11.92], [-4.13, 5.75, 14.37], [-5.64, 8.1, 14.19], [-7.01, 5.69, 14.14], [-8.47, 8.17, 14.2], [-7.12, 7.29, 16.47], [-5.61, 4.9, 16.47], [-4.38, 7.0, 17.69], [-8.36, 4.76, 16.29], [-7.05, 0.81, 7.39], [-8.47, 3.26, 7.38], [-9.88, 0.81, 7.38], [-0.0, 3.26, 7.29], [-9.89, 2.45, 9.63], [-8.47, 9.78, 9.63], [-7.06, 2.45, 9.63], [-5.64, 9.78, 9.61], [-1.41, 4.08, 11.92], [0.0, 1.63, 11.92], [-9.88, 4.08, 11.92], [-8.47, 1.63, 11.92], [-7.0, 0.79, 14.45], [-8.5, 3.18, 14.19], [-9.82, 0.77, 14.31], [-0.01, 3.23, 14.17], [-10.06, 2.05, 17.75], [-7.93, 0.39, 17.22], [-7.2, 3.08, 17.98], [-0.09, 0.09, 16.34], [-9.87, 5.7, 7.39], [-11.29, 8.16, 7.38], [-1.41, 5.71, 7.38], [-2.83, 8.15, 7.29], [-1.42, 7.34, 9.63], [-0.0, 4.89, 9.63], [-9.88, 7.34, 9.63], [-8.47, 4.89, 9.61], [-4.24, 8.97, 11.92], [-2.82, 6.52, 11.92], [-1.41, 8.97, 11.92], [0.0, 6.52, 11.92], [-9.85, 5.71, 14.22], [-0.07, 8.14, 14.15], [-1.37, 5.65, 14.36], [-2.81, 8.12, 14.23], [-1.48, 7.99, 17.94], [-10.98, 4.66, 16.65], [-10.22, 7.43, 16.43], [-2.41, 5.34, 16.79], [-2.24, 2.32, 31.18], [-5.32, 2.27, 31.09], [-9.34, 4.8, 30.95], [-6.69, 4.57, 31.14], [-6.92, 0.06, 30.89], [-9.82, 0.32, 30.58], [-7.92, 2.44, 29.9], [-10.99, 3.05, 29.69], [-3.72, 1.71, 29.14], [-6.89, 5.99, 28.86], [-5.46, 3.61, 28.66], [-8.1, 8.79, 28.68], [-5.93, 0.69, 28.39], [-9.09, 4.18, 28.07], [-9.73, 1.29, 27.98], [-7.43, 2.46, 27.28], [-0.43, 2.9, 26.9], [-3.12, 1.86, 26.59], [-6.71, 4.9, 26.37], [-4.2, 4.18, 26.38], [-4.88, 0.08, 26.02], [-7.59, 0.27, 25.86], [-5.76, 2.41, 25.3], [-8.73, 3.18, 25.15], [-7.05, 6.71, 24.63], [-10.25, 1.06, 24.36], [-8.85, 8.42, 23.95], [-5.85, 8.88, 23.85], [-3.61, 0.71, 23.69], [-6.79, 4.24, 23.45], [-7.59, 1.3, 23.27], [-5.21, 2.41, 22.67], [-9.38, 2.98, 22.41], [-0.94, 1.92, 22.08], [-10.17, 0.12, 21.69], [-7.68, 9.07, 21.66], [-8.2, 5.0, 21.29], [-5.35, 0.16, 21.18], [-3.6, 2.37, 20.62], [-6.41, 3.21, 20.56], [-10.54, 2.29, 20.21], [-8.13, 1.22, 19.89], [-6.82, 8.55, 19.09], [-9.3, 4.27, 19.07], [-6.64, 5.63, 18.93], [-4.45, 4.09, 18.62], [-5.6, 1.32, 18.74], [-3.11, 1.93, 18.17], [-7.89, 7.21, 31.18], [-10.97, 7.16, 31.09], [-3.69, 9.69, 30.95], [-1.04, 9.46, 31.14], [-1.27, 4.95, 30.89], [-4.18, 5.21, 30.58], [-2.27, 7.33, 29.9], [-5.35, 7.94, 29.69], [-9.37, 6.6, 29.14], [-1.25, 1.1, 28.86], [-11.11, 8.5, 28.66], [-2.45, 3.9, 28.68], [-0.28, 5.58, 28.39], [-3.45, 9.07, 28.07], [-4.09, 6.18, 27.98], [-1.78, 7.35, 27.28], [-6.08, 7.79, 26.9], [-8.77, 6.75, 26.59], [-1.06, 0.01, 26.37], [-9.85, 9.07, 26.38], [-10.53, 4.97, 26.02], [-1.95, 5.16, 25.86], [-0.12, 7.3, 25.3], [-3.08, 8.07, 25.15], [-1.4, 1.82, 24.63], [-4.6, 5.95, 24.36], [-3.21, 3.53, 23.95], [-0.2, 3.99, 23.85], [-9.25, 5.6, 23.69], [-1.15, 9.13, 23.45], [-1.95, 6.18, 23.28], [-10.88, 7.29, 22.68], [-3.74, 7.86, 22.4], [-6.57, 6.81, 22.07], [-4.53, 5.0, 21.66], [-2.05, 4.18, 21.63], [-2.56, 0.1, 21.3], [-11.01, 5.05, 21.15], [-9.25, 7.27, 20.68], [-0.77, 8.08, 20.55], [-4.88, 7.14, 20.17], [-2.49, 6.0, 19.73], [-1.16, 3.63, 18.98], [-3.61, 9.14, 19.06], [-1.06, 0.78, 19.09], [-9.99, 9.16, 18.73], [-11.21, 6.22, 18.65], [-8.73, 6.89, 18.28]], "largest_force_eV_per_A": 0.077}, "notes_on_the_results": {"warnings": ["The joined cell has rearranged, moving an atom of Pd in Pd₃Sn by 1.6 Å, and another search could end elsewhere."]}, "run_times": ["structure search with the learned potential PET-MAD and D3 (176 atoms): 403 s on 16 vCPUs (Intel Xeon).", "r²SCAN+rVV10 relaxation of a slab in our DFT code, 7 runs (80 to 176 atoms): 218 to 1,202 s each on 16 vCPUs (Intel Xeon).", "r²SCAN+rVV10 single point of a slab in our DFT code, 3 runs (176 atoms): 442 to 688 s each on 60 vCPUs (AMD EPYC, Intel Xeon).", "r²SCAN+rVV10 single point of a slab in our DFT code, 4 runs (80 to 96 atoms): 219 to 288 s each on 16 vCPUs (Intel Xeon)."]}